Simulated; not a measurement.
{"material": "amorphous SiO₂/largely crystalline HfO₂ with an oxide layer of 50% Mg and 50% Zr", "family": "dipole layers between amorphous silica and largely crystalline hafnia", "design": {"dopant": "Zr", "codopant": "Mg", "share": 50}, "added_cations_1e14_per_cm2": {"Mg": 3.63, "Zr": 3.63}, "method": "Learned potentials made this structure. NEP89 quenched the two films, and PET-MAD relaxed them, and then, with every mass set to 25 u, melted the middle of the stack at 5000 K, held it at 3200 K for 4.5 ps, cooled it to 1400 K in 9 ps and then to 100 K, and relaxed it. r²SCAN at 500 eV (PAW, Γ point, dipole correction) then relaxed it for up to 12 steps, towards 0.12 eV/Å. Atoms tagged 0 stayed where the potentials put them, and those tagged 2 moved as one body. The undoped stacks' and crystalline oxides' values were calculated beforehand in the DFT code, with the same PAW files. A threshold shift is the vacuum step of a blank, which is the same stack with a layer of HfO₂, less this stack's.", "check_against_measurements": "This method missed its check: for six elements, differences between mean shifts were 0.32 V off, where 0.25 was allowed and predicting no change gives 0.44. That supports a large change's direction, and not its size. The other quantities are unchecked. No measured shift was compared for Zr.", "limits": "There is no silicon channel, gate metal or fixed charge, and the layer was put at the interface by hand. The potentials have no explicit long-range electrostatics. PET-MAD's energies favour large dipoles more than r²SCAN's do, so it probably exaggerates differences between layers. The slab's free faces can set its gap. The melt's height is fixed by an assumed volume for each oxide, which the added thickness mostly repeats.", "note": "This is one small glass. Its step scatters from glass to glass by 0.6 to 1.2 V, depending on the layer, so only the mean of many is a prediction. A state's shares are as the DFT code divides it among the atoms, and another division would give other shares.", "zero_of_the_shifts": "The blank only adds HfO₂ to HfO₂, which should shift nothing, yet its vacuum step lies 0.26 ± 0.05 V from that of the stack with no layer, for an unknown cause. So the zero of these shifts is unsure by about that much, and those from the blank were mostly more negative than the measured ones. This layer's mean shift is negative from the blank and positive from the stack with no layer, so the calculation doesn't show which way it moves a threshold.", "threshold_shift_of_all_cells_V": {"mean": -0.186, "standard_error": 0.068, "cells": 127, "mean_from_the_stack_with_no_layer": 0.075}, "r2SCAN": {"vacuum_step_hafnia_less_silica_eV": -0.908, "slab_gap_eV": 4.345, "highest_filled_state_shares": {"O": 0.94, "Si": 0.0, "Hf": 0.04, "Mg": 0.02, "Zr": 0.0}, "lowest_empty_state_shares": {"O": 0.35, "Si": 0.01, "Hf": 0.15, "Mg": 0.0, "Zr": 0.49}, "threshold_shift_V": -0.585, "largest_force_left_eV_per_angstrom": 0.109, "dopants": {"Mg": {"effective_coordination_number": 4.48, "oxygen_bond_angstrom": 2.01, "share_of_its_oxygens_on_Si": 0.32, "share_of_its_oxygens_on_Hf": 0.74}, "Zr": {"effective_coordination_number": 5.49, "oxygen_bond_angstrom": 2.108, "share_of_its_oxygens_on_Si": 0.18, "share_of_its_oxygens_on_Hf": 0.82}}, "Si_O_Si_bridges": 43, "oxygens_on_one_Si": 10, "O_O_bonds": 0}, "HSE06_on_that_structure": {"vacuum_step_hafnia_less_silica_eV": -0.979, "slab_gap_eV": 5.465}, "structure_from_the_learned_potentials": {"cell_angstrom": [10.5, 10.5, 29.0], "elements": "O Si Si O O Si Si O O Si O O Si O O O O O Si O O O O O O O O O Si O O Si O O O Si Si O O O Si O O O Si O O Si O O Si Si Si O Si O O O O Si O O Si Si Si O Si Si O O O O Hf Hf O Hf Hf O O O Hf Hf O O O O O O O O O O Hf O O O Hf Hf Hf O O O O O O Hf O Hf O O O O O O O O O Hf Hf Hf O O O Hf O O O Hf O O Hf Hf Hf O O Hf O O Hf O O Hf O Hf Mg O Mg O O O O O Zr O O O Mg Zr Zr Mg O Zr O O", "tags": "10001011111010010011000010101010111011110000100001011100011010100010011012111211221212221212222112122111222112121122222121111112121121222211112211111111111111111111", "positions_angstrom": [[10.276, 0.208, 10.061], [2.773, 7.508, 6.282], [5.548, 6.995, 7.086], [3.584, 1.217, 8.028], [2.242, 1.056, 10.271], [3.217, 6.475, 8.793], [10.381, 5.201, 10.832], [2.708, 1.989, 15.4], [4.3, 10.185, 10.567], [4.595, 10.162, 12.186], [8.238, 2.531, 9.399], [2.497, 7.604, 7.882], [3.659, 0.942, 14.577], [8.548, 8.969, 6.124], [0.393, 4.509, 6.861], [7.824, 9.856, 14.938], [6.854, 7.806, 7.598], [10.115, 5.268, 9.224], [3.752, 1.006, 9.66], [4.434, 8.799, 13.082], [9.142, 8.653, 8.695], [6.147, 5.694, 6.325], [2.276, 0.732, 5.895], [8.913, 0.657, 7.662], [1.373, 4.508, 11.036], [10.33, 0.14, 5.517], [1.235, 10.015, 12.388], [8.212, 4.478, 7.568], [1.194, 10.456, 10.888], [4.796, 1.503, 5.745], [9.208, 4.139, 11.336], [2.027, 4.667, 6.815], [2.873, 6.638, 10.358], [6.493, 3.625, 15.433], [4.905, 2.104, 10.033], [0.05, 9.358, 9.115], [5.268, 3.672, 9.75], [3.679, 0.792, 12.95], [6.162, 0.125, 12.381], [6.333, 7.337, 19.833], [6.69, 4.342, 7.026], [7.545, 0.778, 5.401], [4.416, 7.71, 6.13], [2.776, 3.269, 6.405], [7.554, 0.528, 11.646], [5.593, 3.934, 8.168], [2.401, 5.958, 5.847], [9.656, 5.201, 7.677], [9.346, 6.672, 7.066], [7.501, 2.184, 11.902], [8.824, 0.057, 6.13], [2.829, 5.201, 11.152], [8.945, 0.253, 14.23], [1.183, 8.832, 10.171], [1.202, 10.078, 6.222], [2.55, 5.073, 8.303], [4.798, 6.534, 8.447], [9.783, 4.595, 16.287], [4.011, 4.391, 10.416], [6.364, 1.635, 6.158], [6.586, 4.166, 10.58], [6.475, 1.238, 7.74], [7.959, 3.325, 10.782], [3.366, 1.736, 6.512], [7.773, 1.135, 8.724], [0.888, 9.844, 7.813], [4.328, 8.549, 14.747], [8.456, 7.984, 7.39], [6.737, 3.186, 5.913], [3.243, 5.494, 12.674], [7.493, 0.202, 10.058], [1.851, 8.677, 5.629], [4.678, 3.227, 19.525], [4.593, 2.249, 23.173], [1.027, 4.312, 14.356], [7.95, 3.181, 19.526], [1.022, 8.466, 19.352], [2.842, 1.1, 23.597], [9.891, 9.95, 19.794], [10.092, 1.995, 16.371], [2.84, 10.166, 22.07], [6.346, 10.165, 22.068], [2.878, 4.67, 19.869], [4.593, 3.502, 21.591], [1.05, 7.442, 14.071], [6.345, 8.792, 23.538], [9.843, 8.791, 23.549], [8.104, 8.754, 21.586], [6.287, 2.054, 19.682], [2.841, 6.353, 23.598], [4.473, 1.948, 17.689], [4.593, 0.777, 21.782], [9.84, 4.911, 22.074], [8.092, 6.03, 21.778], [6.344, 1.1, 23.596], [2.709, 9.88, 19.906], [7.952, 8.435, 19.517], [4.592, 7.499, 23.17], [2.931, 5.893, 18.153], [1.085, 8.753, 21.586], [8.095, 3.504, 21.589], [9.804, 7.395, 19.427], [4.598, 6.98, 17.987], [2.972, 2.072, 19.786], [1.092, 0.78, 21.781], [2.839, 4.912, 22.076], [4.591, 6.027, 21.783], [1.174, 3.209, 19.511], [6.337, 4.566, 20.01], [6.344, 3.541, 23.544], [1.072, 9.691, 17.639], [8.095, 0.78, 21.778], [8.769, 0.006, 12.58], [7.932, 9.671, 17.801], [1.092, 3.502, 21.594], [2.838, 8.792, 23.538], [6.343, 6.352, 23.597], [8.095, 2.247, 23.172], [6.343, 4.913, 22.073], [2.291, 5.834, 14.322], [4.594, 8.752, 21.586], [4.758, 4.457, 17.885], [1.39, 4.313, 17.824], [4.607, 3.294, 16.18], [9.91, 4.699, 19.734], [1.143, 6.953, 17.526], [9.818, 2.16, 19.583], [8.094, 7.499, 23.169], [7.992, 1.78, 17.798], [9.838, 3.539, 23.548], [9.879, 0.768, 18.139], [2.975, 0.591, 18.346], [1.089, 7.5, 23.171], [2.72, 7.361, 19.589], [9.84, 6.348, 23.598], [9.843, 10.161, 22.072], [9.842, 1.096, 23.599], [1.09, 6.028, 21.782], [4.63, 8.407, 19.466], [9.47, 7.76, 15.989], [1.261, 1.689, 18.078], [7.574, 8.435, 16.246], [2.842, 3.542, 23.549], [1.092, 2.246, 23.176], [6.328, 0.526, 18.402], [5.759, 8.28, 15.425], [6.25, 5.846, 18.46], [7.897, 4.411, 17.93], [6.416, 9.832, 19.986], [5.094, 1.646, 14.874], [4.622, 9.879, 18.086], [10.314, 6.585, 11.561], [9.646, 5.844, 17.978], [10.359, 10.191, 14.832], [3.344, 7.371, 15.205], [3.131, 4.679, 15.881], [6.634, 2.23, 13.864], [0.685, 8.563, 15.707], [1.096, 3.327, 16.014], [0.77, 8.094, 12.172], [8.414, 1.797, 14.496], [8.369, 3.149, 16.26], [3.525, 9.949, 15.242], [7.83, 6.973, 17.791]]}, "structure_after_r2SCAN": {"cell_angstrom": [10.5, 10.5, 29.0], "elements": "O Si Si O O Si Si O O Si O O Si O O O O O Si O O O O O O O O O Si O O Si O O O Si Si O O O Si O O O Si O O Si O O Si Si Si O Si O O O O Si O O Si Si Si O Si Si O O O O Hf Hf O Hf Hf O O O Hf Hf O O O O O O O O O O Hf O O O Hf Hf Hf O O O O O O Hf O Hf O O O O O O O O O Hf Hf Hf O O O Hf O O O Hf O O Hf Hf Hf O O Hf O O Hf O O Hf O Hf Mg O Mg O O O O O Zr O O O Mg Zr Zr Mg O Zr O O", "tags": "10001011111010010011000010101010111011110000100001011100011010100010011012111211221212221212222112122111222112121122222121111112121121222211112211111111111111111111", "positions_angstrom": [[10.283, 0.226, 10.03], [2.773, 7.508, 6.282], [5.548, 6.995, 7.086], [3.584, 1.217, 8.028], [2.243, 1.078, 10.26], [3.217, 6.475, 8.793], [10.343, 5.251, 10.834], [2.787, 2.212, 15.162], [4.287, 10.152, 10.492], [4.592, 10.153, 12.114], [8.247, 2.537, 9.374], [2.497, 7.604, 7.882], [3.736, 1.129, 14.406], [8.548, 8.969, 6.124], [0.393, 4.509, 6.861], [7.816, 9.774, 14.743], [6.854, 7.806, 7.598], [10.115, 5.268, 9.224], [3.75, 1.001, 9.65], [4.355, 8.841, 13.061], [9.142, 8.653, 8.695], [6.147, 5.694, 6.325], [2.276, 0.732, 5.895], [8.913, 0.657, 7.662], [1.357, 4.626, 11.105], [10.33, 0.14, 5.517], [1.208, 10.07, 12.382], [8.212, 4.478, 7.568], [1.191, 10.485, 10.878], [4.796, 1.503, 5.745], [9.194, 4.149, 11.329], [2.027, 4.667, 6.815], [2.899, 6.657, 10.352], [6.591, 3.778, 15.273], [4.906, 2.095, 10.03], [0.05, 9.358, 9.115], [5.255, 3.664, 9.747], [3.711, 0.857, 12.799], [6.174, 0.028, 12.291], [6.397, 7.426, 19.679], [6.69, 4.342, 7.026], [7.545, 0.778, 5.401], [4.416, 7.71, 6.13], [2.776, 3.269, 6.405], [7.556, 0.489, 11.608], [5.593, 3.934, 8.168], [2.401, 5.958, 5.847], [9.656, 5.201, 7.677], [9.346, 6.672, 7.066], [7.504, 2.156, 11.843], [8.824, 0.057, 6.13], [2.854, 5.235, 11.162], [8.954, 0.232, 14.153], [1.176, 8.843, 10.181], [1.202, 10.078, 6.222], [2.55, 5.073, 8.303], [4.798, 6.534, 8.447], [9.825, 4.688, 16.059], [3.978, 4.367, 10.396], [6.364, 1.635, 6.158], [6.577, 4.153, 10.576], [6.475, 1.238, 7.74], [7.961, 3.324, 10.753], [3.366, 1.736, 6.512], [7.773, 1.135, 8.724], [0.888, 9.844, 7.813], [4.295, 8.707, 14.741], [8.456, 7.984, 7.39], [6.737, 3.186, 5.913], [3.371, 5.534, 12.653], [7.5, 0.18, 10.018], [1.851, 8.677, 5.629], [4.757, 3.311, 19.322], [4.692, 2.34, 22.968], [1.131, 4.462, 14.214], [8.04, 3.223, 19.352], [1.107, 8.578, 19.18], [2.941, 1.191, 23.392], [9.996, 10.057, 19.586], [10.176, 2.113, 16.154], [2.939, 10.257, 21.865], [6.444, 10.255, 21.863], [2.98, 4.759, 19.647], [4.691, 3.592, 21.387], [1.0, 7.448, 13.918], [6.444, 8.883, 23.333], [9.942, 8.882, 23.345], [8.202, 8.844, 21.382], [6.352, 2.124, 19.45], [2.939, 6.444, 23.394], [4.505, 2.085, 17.439], [4.692, 0.868, 21.578], [9.939, 5.002, 21.869], [8.191, 6.12, 21.574], [6.442, 1.19, 23.392], [2.805, 9.98, 19.706], [8.027, 8.491, 19.328], [4.691, 7.59, 22.965], [3.013, 6.016, 17.949], [1.183, 8.844, 21.382], [8.194, 3.594, 21.385], [9.898, 7.49, 19.204], [4.682, 7.082, 17.814], [3.055, 2.154, 19.583], [1.19, 0.871, 21.576], [2.938, 5.003, 21.872], [4.69, 6.117, 21.579], [1.262, 3.32, 19.315], [6.438, 4.632, 19.814], [6.443, 3.632, 23.34], [1.184, 9.817, 17.47], [8.193, 0.871, 21.573], [8.813, -0.004, 12.492], [7.99, 9.669, 17.578], [1.19, 3.593, 21.389], [2.937, 8.883, 23.333], [6.441, 6.442, 23.392], [8.193, 2.338, 22.967], [6.441, 5.004, 21.869], [2.345, 5.972, 14.234], [4.692, 8.842, 21.382], [4.885, 4.563, 17.699], [1.37, 4.487, 17.661], [4.679, 3.462, 15.99], [10.0, 4.79, 19.58], [1.234, 7.08, 17.31], [9.937, 2.246, 19.358], [8.193, 7.59, 22.965], [8.102, 1.806, 17.618], [9.937, 3.63, 23.343], [10.014, 0.861, 17.913], [3.057, 0.686, 18.132], [1.188, 7.591, 22.966], [2.792, 7.462, 19.394], [9.938, 6.438, 23.394], [9.942, 10.252, 21.867], [9.941, 1.187, 23.394], [1.189, 6.119, 21.578], [4.708, 8.516, 19.277], [9.53, 7.707, 15.902], [1.378, 1.856, 17.812], [7.61, 8.395, 16.087], [2.941, 3.633, 23.344], [1.19, 2.337, 22.971], [6.447, 0.588, 18.187], [5.712, 8.258, 15.348], [6.304, 5.934, 18.32], [8.037, 4.444, 17.772], [6.526, 9.919, 19.78], [5.158, 1.861, 14.63], [4.717, 9.999, 17.906], [10.175, 6.662, 11.479], [9.725, 5.915, 17.784], [10.342, 10.198, 14.824], [3.113, 7.713, 15.244], [3.206, 4.91, 15.803], [6.73, 2.42, 13.732], [0.768, 8.541, 15.618], [1.149, 3.452, 15.874], [0.617, 8.167, 12.134], [8.411, 1.765, 14.418], [8.438, 3.228, 16.102], [3.682, 10.201, 15.196], [7.875, 6.989, 17.662]]}, "run_times": ["melt and quench of 2 cells with the learned potential PET-MAD, 64 runs (164 atoms): 2,145 to 4,724 s each on 4 vCPUs (AMD EPYC, Intel Xeon).", "r²SCAN relaxation, 127 runs (164 atoms): 98 to 1,416 s each on 16 vCPUs (AMD EPYC, Intel Xeon).", "HSE06 single point, 4 runs (164 atoms): 370 to 740 s each on 16 vCPUs (AMD EPYC, Intel Xeon)."]}